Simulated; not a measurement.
{"what": "The passage of one Zr atom through monolayer 1H-MoSe₂ with one Se vacancy in the upper face.", "series": ["Metals through monolayer 1H-MoSe₂ with one Se vacancy in the upper face (the metal changes)", "Zr through openings in monolayer 1H-MoSe₂ (the opening changes)", "Zr through sheets with one chalcogen vacancy in the upper face (the sheet changes)"], "method": "Plane-wave PAW DFT in our DFT code, with a smooth cutoff about 450 eV, Gaussian smearing of 0.01 eV, a dipole correction and a search for lower electronic states at each minimum and top. Structures, and every value that names no other method, are from r²SCAN+rVV10 on Γ alone, at its own lattice constant. The values of HSE06+rVV10, rev-vdW-DF2, RPBE are single points at those structures, and not their own minima or saddles. HSE06's rVV10 has our DFT code's own fitted damping. RPBE has no dispersion. Each value under energies includes the change that r²SCAN+rVV10 gave on a Γ-centred 3×3 k-mesh. The periodic cell is neutral, with one guest, and the sheet free-standing, with no substrate, metal film or field. Energies are static, with no zero-point or thermal terms, and with collinear spin and no spin–orbit coupling.", "search": "The learned potential PET-MAD-S 1.6 proposed the structures: it dropped the atom on up to ten spots of each face (or of one, where they're alike) and put it at 16 random places in the sheet, all within 2.5 Å of the defect's middle, and relaxed 14 ways through, of which 3 had their minima relaxed in DFT. The minima and tops given here were then relaxed in r²SCAN+rVV10, with every atom free and the cell fixed, the tops by a climbing elastic band. The atom was also dropped into the widest channel in r²SCAN+rVV10 itself. The path is the lowest over all those hops, which may be joined through copies by symmetry. Hops that looked far lower than the highest weren't climbed. No path was tried on which the atom stays behind in place of one of the sheet's, so a lower route may exist.", "lab_check": "The barriers are unchecked, as we found no measured one for a metal's passage through a known opening. Against related measurements, mostly on supported sheets or bulk crystals, r²SCAN+rVV10 missed two of our marks. Taking a top under the free atom's energy plus 0.3 eV as passable, it gave 4 of 5 reported outcomes (3 of them inferred with DFT's help), but not the only one that was blocked, Au at bilayer silica. For K on graphene it gave a binding 46% (0.46 eV) stronger, and a height just over 7% lower, than those on graphite, against marks of 25% and 7%. It met our marks on 6 bond lengths in graphene's holes (1.2% off on average; 4 are EXAFS fits of N-doped carbon powders) and on adatoms' sites and magnetism (5 of 6 right, but not Co's site).", "known_errors": "The search can miss a lower path or minimum. A second one, with other random starts and twice the effort, moved 5 of 58 random cases' barriers by over 0.1 eV: one down by 0.4 eV (53%), and four up by 8 to 14%. Another learned potential led DFT to a barrier over 0.1 eV lower in 2 of 27 (by 4 to 5%), and to such a deeper minimum in 1 of 28 (by 7% of its binding). Cells about twice as large moved 10 barriers by 0.05 eV on average (1.5% of their mean, but 45% of the smallest), and their binding energies by up to 7%, though the cases that depend most on the k-mesh weren't among them. In 4 cases VASP, on the same structures, differed by up to 0.02 eV in the barrier (at most 8%) and up to 0.13 eV in the binding energy (29% of that one).", "definitions": "A minimum counts if the guest has pulled none of the sheet's atoms from its place and lies within 3.3 Å of the defect's axis, or else only where no other was found. A landing is the lowest such one that an atom dropped from that side relaxed into, which can lie within the sheet, or at which the proposed paths stopped at over 2.2 Å from the middle on that side, if the way from there has the same top. A barrier is the path's top over that landing, so it leaves out the energy to get away again afterwards. The binding energy is the free atom's and the empty sheet's, less that of the deepest minimum that counts, which needn't lie on the path. A height is over the sheet's middle plane, as that lies about the atom. The solid metal is hcp Zr.", "empty_sheet": {"cell": "Mo27Se53", "unstrained_lattice_constant_A": 3.304, "faces_are_alike": false, "widest_straight_channel_radius_to_the_nuclei_A": 1.83, "cell_moment_muB": {"r²SCAN+rVV10": 0.0, "HSE06+rVV10": 0.0, "rev-vdW-DF2": 0.0, "RPBE": 0.0}, "highest_filled_and_lowest_empty_level_from_the_upper_vacuum_eV": {"r²SCAN+rVV10": [-5.6, -4.42], "HSE06+rVV10": [-5.84, -4.23]}, "about": "This is the lowest form that was found from starts near the plain cut. One whose atoms have hopped to other sites could be lower.", "largest_move_as_the_opening_relaxed_A": 0.16}, "free_atom_moment_muB": {"r²SCAN+rVV10": 4.0, "HSE06+rVV10": 4.0, "rev-vdW-DF2": 2.0, "RPBE": 2.0}, "outcome": "On the way from below the atom meets a trap, out of which it has to climb about 1.7 eV in r²SCAN+rVV10, more than the barrier from that side. The highest hop stays outside the sheet, on one face, so the crossing itself is easier than the barrier. In r²SCAN+rVV10 the cell's moment is 0 μB at the upper landing and 4 at the top, so the barrier assumes that the spin changes freely on the way.", "energies": {"barrier_from_above_eV": {"r²SCAN+rVV10": 4.31, "HSE06+rVV10": 4.3, "rev-vdW-DF2": 4.62, "RPBE": 4.34}, "barrier_from_below_eV": {"r²SCAN+rVV10": 0.63, "HSE06+rVV10": 0.62, "rev-vdW-DF2": 0.65, "RPBE": 0.65}, "binding_energy_eV": {"r²SCAN+rVV10": 6.69, "HSE06+rVV10": 7.22, "rev-vdW-DF2": 6.9, "RPBE": 5.96}, "top_over_the_free_atom_eV": {"r²SCAN+rVV10": -2.38, "HSE06+rVV10": -2.92, "rev-vdW-DF2": -2.28, "RPBE": -1.62}, "deepest_minimum_over_the_solid_metal_eV": {"r²SCAN+rVV10": -0.74}, "top_over_the_solid_metal_eV": {"r²SCAN+rVV10": 3.57}, "deepest_minimum_over_an_adatom_on_the_perfect_sheet_eV": {"r²SCAN+rVV10": -4.32, "HSE06+rVV10": -4.65, "rev-vdW-DF2": -4.33, "RPBE": -4.08}, "top_over_an_adatom_on_the_perfect_sheet_eV": {"r²SCAN+rVV10": -0.01, "HSE06+rVV10": -0.35, "rev-vdW-DF2": 0.29, "RPBE": 0.27}}, "agreement": {"barrier_from_above": "The 4 functionals span 0.32 eV (7% of r²SCAN+rVV10's value), and agree on the sign.", "binding_energy": "The 4 functionals span 1.26 eV (19% of r²SCAN+rVV10's value), and agree on the sign.", "top_over_the_free_atom": "The 4 functionals span 1.30 eV (55% of r²SCAN+rVV10's value), and agree on the sign."}, "rates": {"about": "log₁₀ of the passages a second of an atom at the upper landing, by Arrhenius's law with an assumed, and not calculated, attempt frequency of 10¹³ per second. It leaves out getting away on the far side, and the atom's leaving by easier ways.", "at_100_C": {"r²SCAN+rVV10": -45.2, "HSE06+rVV10": -45.1, "rev-vdW-DF2": -49.4, "RPBE": -45.6, "spread_in_decades": 4.3}, "at_400_C": {"r²SCAN+rVV10": -19.3, "HSE06+rVV10": -19.2, "rev-vdW-DF2": -21.6, "RPBE": -19.5, "spread_in_decades": 2.4}}, "landing_from_above": {"height_A": 2.0, "nearest_neighbours_A": {"Mo": [2.72, 2.72, 2.72]}, "guest_hirshfeld_moment_muB": 0.0, "guest_bader_charge_e": 1.28, "largest_move_of_a_sheet_atom_A": 0.1, "cell_moment_muB": {"r²SCAN+rVV10": 0.0, "HSE06+rVV10": 0.0, "rev-vdW-DF2": 0.0, "RPBE": 0.0}, "highest_filled_and_lowest_empty_level_from_the_upper_vacuum_eV": {"r²SCAN+rVV10": [-5.15, -3.78], "HSE06+rVV10": [-5.42, -3.64]}}, "landing_from_below": {"height_A": -3.29, "nearest_neighbours_A": {"Se": [2.59, 2.6, 2.6], "Mo": [3.24]}, "guest_hirshfeld_moment_muB": 1.64, "guest_bader_charge_e": 1.27, "largest_move_of_a_sheet_atom_A": 0.13, "cell_moment_muB": {"r²SCAN+rVV10": 4.0, "HSE06+rVV10": 4.0, "rev-vdW-DF2": 4.0, "RPBE": 4.0}, "highest_filled_and_lowest_empty_level_from_the_upper_vacuum_eV": {"r²SCAN+rVV10": [-4.83, -4.34], "HSE06+rVV10": [-5.27, -4.26]}}, "top_of_the_path": {"height_A": -3.35, "nearest_neighbours_A": {"Se": [2.53, 2.53, 3.04], "Mo": [3.45]}, "guest_hirshfeld_moment_muB": 1.78, "guest_bader_charge_e": 1.21, "largest_move_of_a_sheet_atom_A": 0.21, "cell_moment_muB": {"r²SCAN+rVV10": 4.0, "HSE06+rVV10": 4.0, "rev-vdW-DF2": 4.0, "RPBE": 4.0}, "highest_filled_and_lowest_empty_level_from_the_upper_vacuum_eV": {"r²SCAN+rVV10": [-4.82, -4.47], "HSE06+rVV10": [-5.26, -4.35]}, "energy_of_bending_the_sheet_alone_eV": 0.48}, "path": {"about": "From above to below, in r²SCAN+rVV10, without the finer mesh. Energies count from the landing from above, and the images' include the smearing's entropy.", "steps": [{"minimum_eV": 0.0, "height_A": 2.0, "nearest_neighbours_A": {"Mo": [2.72, 2.72, 2.72]}}, {"hop": "climbed", "top_eV": 3.75, "images_height_A": [2.0, 2.02, 1.85, 1.4, 1.63, 1.32, 0.68, 0.33, 0.16], "images_eV": [0.0, 0.56, 2.32, 3.0, 2.94, 3.15, 3.75, 3.41, 3.29], "images_cell_moment_muB": [0.0, 0.0, 0.0, 0.0, 0.0, 0.0, 2.0, 0.0, 0.0], "its_dips_relaxed": [{"minimum_eV": 0.0, "height_A": 2.0, "nearest_neighbours_A": {"Mo": [2.72, 2.72, 2.72]}}]}, {"minimum_eV": 3.29, "height_A": 0.16, "nearest_neighbours_A": {"Mo": [2.53, 2.6, 2.87, 3.35], "Se": [2.54, 2.55, 2.85, 2.88, 3.07]}}, {"hop": "climbed", "top_eV": 4.07, "images_height_A": [0.16, -0.18, -0.74, -1.18, -1.23, -1.27], "images_eV": [3.29, 3.64, 4.07, 3.49, 3.35, 2.97], "images_cell_moment_muB": [0.0, 0.0, 0.0, 0.0, 0.0, 0.0]}, {"minimum_eV": 2.97, "height_A": -1.27, "nearest_neighbours_A": {"Se": [2.45, 2.57, 2.66, 2.81, 2.92], "Mo": [2.76, 2.95, 3.26, 3.32]}}, {"hop": "climbed", "top_eV": 3.1, "images_height_A": [-1.27, -1.44, -2.08, -2.26, -2.3], "images_eV": [2.97, 3.1, 2.57, 2.43, 2.34], "images_cell_moment_muB": [0.0, 0.0, 0.0, 0.0, 0.0]}, {"minimum_eV": 2.34, "height_A": -2.3, "nearest_neighbours_A": {"Se": [2.37, 2.71, 2.82, 3.14], "Mo": [2.85, 2.93, 3.38]}}, {"hop": "climbed", "top_eV": 4.1, "images_height_A": [-2.3, -2.23, -2.12, -2.41, -2.63, -2.85], "images_eV": [2.34, 2.48, 3.08, 4.1, 4.08, 3.87], "images_cell_moment_muB": [0.0, 0.0, 0.0, 0.0, 2.0, 4.0]}, {"minimum_eV": 3.87, "height_A": -2.85, "nearest_neighbours_A": {"Se": [2.45, 2.46, 2.46], "Mo": [3.34, 3.34, 3.44]}}, {"hop": "climbed", "top_eV": 4.29, "images_height_A": [-2.85, -3.15, -3.35, -3.34, -3.29], "images_eV": [3.87, 4.15, 4.29, 3.94, 3.66], "images_cell_moment_muB": [4.0, 4.0, 4.0, 4.0, 4.0]}, {"minimum_eV": 3.66, "height_A": -3.29, "nearest_neighbours_A": {"Se": [2.59, 2.6, 2.6], "Mo": [3.24]}}], "crosses_this_far_from_the_axis_A": 1.9, "higher_paths_tops_eV": [4.55, 4.73]}, "structures": {"about": "Cartesian positions in Å, from r²SCAN+rVV10, of the guest and of 24 of the sheet's atoms about its way.", "cell": [[14.866, 8.583, 0.0], [-14.866, 8.583, 0.0], [0.0, 0.0, 17.0]], "empty": ["Mo 3.26 -1.88 -0.04", "Mo 1.57 0.90 -0.10", "Se 3.19 0.00 1.62", "Se 3.29 0.02 -1.70", "Mo -1.57 0.90 -0.10", "Se 0.00 0.00 -1.81", "Mo -3.29 3.79 0.00", "Se -1.60 2.76 1.62", "Se -1.66 2.84 -1.70", "Mo 0.00 3.77 -0.04", "Se 1.60 2.76 1.62", "Se 1.66 2.84 -1.70", "Se 0.00 5.67 1.65", "Se 0.00 5.72 -1.65", "Mo 3.29 3.79 0.00", "Mo -3.26 -1.88 -0.04", "Se -1.59 -2.76 1.62", "Se -1.63 -2.86 -1.70", "Mo 0.00 -1.81 -0.10", "Se 1.59 -2.76 1.62", "Se 1.63 -2.86 -1.70", "Mo -4.93 0.95 0.00", "Se -3.19 0.00 1.62", "Se -3.29 0.02 -1.70"], "landing_from_above": ["Zr 0.00 0.01 1.80", "Mo 3.30 -1.91 -0.05", "Mo 1.61 0.93 -0.18", "Se 3.17 -0.01 1.61", "Se 3.35 -0.03 -1.74", "Mo -1.61 0.93 -0.18", "Se 0.00 0.00 -1.88", "Mo -3.28 3.79 0.00", "Se -1.57 2.75 1.61", "Se -1.65 2.92 -1.74", "Mo 0.00 3.81 -0.05", "Se 1.57 2.75 1.61", "Se 1.65 2.92 -1.74", "Se 0.00 5.69 1.66", "Se 0.00 5.76 -1.65", "Mo 3.28 3.79 0.00", "Mo -3.30 -1.91 -0.05", "Se -1.60 -2.74 1.61", "Se -1.70 -2.89 -1.74", "Mo 0.00 -1.86 -0.18", "Se 1.60 -2.74 1.61", "Se 1.70 -2.89 -1.74", "Mo -4.92 0.95 0.00", "Se -3.17 -0.01 1.61", "Se -3.35 -0.03 -1.74"], "landing_from_below": ["Zr -1.69 0.97 -3.41", "Mo 3.28 -1.89 -0.03", "Mo 1.63 0.98 -0.14", "Se 3.18 0.01 1.61", "Se 3.34 0.01 -1.71", "Mo -1.63 0.94 -0.17", "Se 0.06 -0.04 -1.78", "Mo -3.31 3.81 -0.02", "Se -1.58 2.76 1.57", "Se -1.65 2.96 -1.73", "Mo 0.04 3.81 -0.05", "Se 1.61 2.78 1.62", "Se 1.69 2.90 -1.73", "Se 0.01 5.69 1.65", "Se 0.02 5.77 -1.65", "Mo 3.30 3.81 0.00", "Mo -3.28 -1.94 -0.05", "Se -1.60 -2.79 1.62", "Se -1.66 -2.92 -1.73", "Mo -0.03 -1.90 -0.14", "Se 1.58 -2.77 1.61", "Se 1.66 -2.90 -1.71", "Mo -4.95 0.96 -0.02", "Se -3.18 -0.01 1.57", "Se -3.39 -0.05 -1.73"], "top_of_the_path": ["Zr -0.63 1.57 -3.42", "Mo 3.29 -1.91 0.00", "Mo 1.68 0.95 -0.11", "Se 3.22 0.00 1.64", "Se 3.35 -0.03 -1.71", "Mo -1.61 0.97 -0.16", "Se 0.09 -0.12 -1.67", "Mo -3.35 3.84 0.02", "Se -1.61 2.79 1.60", "Se -1.71 3.02 -1.65", "Mo 0.01 3.84 -0.01", "Se 1.61 2.79 1.61", "Se 1.59 2.85 -1.78", "Se 0.01 5.71 1.68", "Se -0.01 5.77 -1.64", "Mo 3.27 3.80 -0.05", "Mo -3.27 -1.90 -0.08", "Se -1.63 -2.79 1.63", "Se -1.66 -2.93 -1.73", "Mo -0.02 -1.97 -0.10", "Se 1.60 -2.80 1.65", "Se 1.68 -2.93 -1.68", "Mo -4.91 0.96 -0.05", "Se -3.16 0.00 1.56", "Se -3.29 0.02 -1.79"]}, "run_times": ["relaxation with r²SCAN+rVV10 in our DFT code (3 atoms): 7 s on 8 vCPUs (AMD EPYC).", "starting structures, relaxed by the learned potential PET-MAD-S 1.6 (80 atoms): 46 s on 4 vCPUs (AMD EPYC).", "r²SCAN+rVV10 relaxations in our DFT code, with searches for lower electronic states, 28 runs (80 to 81 atoms): 147 to 3,253 s each on 16 vCPUs (AMD EPYC, AMD EPYC 9755, Intel Xeon).", "a search for resting places and paths, by the learned potential PET-MAD-S 1.6 (81 atoms): 2,107 s on 8 vCPUs (AMD EPYC).", "r²SCAN+rVV10 climbing elastic band in our DFT code, with a search for lower electronic states at its top, 13 runs (81 atoms): 1,376 to 13,748 s each on 16 vCPUs (AMD EPYC, Intel Xeon).", "single points in our DFT code, with searches for lower electronic states, by r²SCAN+rVV10, rev-vdW-DF2, RPBE, 5 runs (1 to 81 atoms): 116 to 3,259 s each on 16 vCPUs (AMD EPYC, AMD EPYC 9755).", "HSE06+rVV10 single point in our DFT code, started from r²SCAN+rVV10's, with searches for lower electronic states, 4 runs (80 to 81 atoms): 50 to 94 s each on one H100.", "single points in our DFT code, with searches for lower electronic states, by r²SCAN+rVV10 (80 atoms): 559 s on 16 vCPUs (Intel Xeon Platinum 8259CL).", "HSE06+rVV10 single point in our DFT code, started from r²SCAN+rVV10's, with searches for lower electronic states (1 atoms): 15 s on one H200.", "r²SCAN+rVV10 single points of the free atom in our DFT code, from 2 starts of its spin, with searches for lower electronic states (1 atoms): 251 s on 8 vCPUs (Intel Xeon).", "rev-vdW-DF2 single points of the free atom in our DFT code, from 2 starts of its spin, with searches for lower electronic states (1 atoms): 97 s on 8 vCPUs (AMD EPYC).", "RPBE single points of the free atom in our DFT code, from 2 starts of its spin, with searches for lower electronic states (1 atoms): 145 s on 8 vCPUs (Intel Xeon).", "HSE06+rVV10 single points of the free atom in our DFT code, from 2 starts of its spin, with searches for lower electronic states (1 atoms): 185 s on 8 vCPUs (AMD EPYC).", "r²SCAN+rVV10 relaxation of the solid metal in our DFT code (2 atoms): 18 s on 8 vCPUs (Intel Xeon)."]}